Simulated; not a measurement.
{"formula": "TlRhMo2O8", "space_group": "P-3m1", "property": "orbital make-up of the electronic states", "method": {"name": "r²SCAN, with Löwdin's projections of the states", "program": "our DFT code", "known_error": "In our tests on 61 crystals, our DFT code and VASP agreed within 0.05 eV on a centre and 1 point on a share nine times in ten, but another choice of orbitals often changes a share by 10 to 60% of itself, and typically moves a centre by 0.1 eV, or by 0.3 for an early metal's d and 0.7 for a metal's p."}, "notes": ["Our DFT code projects the states on free atoms' orbitals, made orthogonal by Löwdin's method, and our own script averages over energy, so counts and shares are approximate.", "A shell's centre is the mean energy of the middle 80% of its filled states, over all its element's atoms, and its marks are the means around their 10% and 90% points. Its count includes its share of the bonds, so a formally empty shell has one too.", "What a shell has below the lowest energy that is counted, as in the 2s bands of N, O and F, is left out, so its count can be short.", "Energies are from the valence-band top, and states are counted down to −12 eV, or −17 for Tl 6s. A shell may have gaps between its marks, so its centre is a mean and needn't be a level. Weight in a distant band can pull a mark far out, and the centre too.", "The shares of the highest filled and the lowest empty state are means over any states that are degenerate with them. Those within 0.3 eV can differ, since a flatter band nearby can outweigh that state.", "The rest of the states lies in shells that aren't named, such as most elements' outer s, or in no orbital, as between the atoms. Most metals' empty p shells aren't projected on, so their neighbours' counts and shares take in part of that weight.", "These states are calculated without spin–orbit coupling, which would split Tl 6p.", "The remaining notes are on the crystal's structure and ground state.", "In our tests on compounds of Rh, Ir, Pd, Pt or Au with oxygen or a halogen, the gap in r²SCAN was typically 30 to 50% narrower than HSE06's, which may itself be too wide."], "structure": {"cell": {"a": 5.702, "c": 7.348}, "sites": [["Tl", "1a", 0, 0, 0], ["Rh", "1b", 0, 0, 0.5], ["Mo", "2d", "1/3", "2/3", 0.2661], ["O", "2d", "1/3", "2/3", 0.0315], ["O", "6i", 0.1617, 0.8383, 0.3399]], "relaxed_in": "r²SCAN", "starting_structure": "a calculated one from the Alexandria database"}, "values": {"filled_shells": {"Tl 6s": {"electrons_per_atom": 1.9, "centre_eV": -3.04, "lower_mark_eV": -5.9, "upper_mark_eV": -1.7}, "Tl 6p": {"electrons_per_atom": 0.4, "centre_eV": -3.83, "lower_mark_eV": -5.8, "upper_mark_eV": -1.1}, "Rh 4d": {"electrons_per_atom": 7.1, "centre_eV": -2.49, "lower_mark_eV": -6.6, "upper_mark_eV": -0.1}, "Mo 4d": {"electrons_per_atom": 3.5, "centre_eV": -5.01, "lower_mark_eV": -6.6, "upper_mark_eV": -2.6}, "O 2p": {"electrons_per_atom": 4.7, "centre_eV": -3.57, "lower_mark_eV": -6.2, "upper_mark_eV": -1.5}}, "shares_within_0.3_eV_of_the_valence_band_top_percent": {"Rh 4d": 57, "O 2p": 37, "Mo 4d": 3, "Tl 6s": 1, "Tl 6p": 1, "the rest": 2}, "shares_within_0.3_eV_of_the_conduction_band_bottom_percent": {"Rh 4d": 42, "Mo 4d": 24, "O 2p": 21, "the rest": 13}, "shares_of_the_highest_filled_state_percent": {"Rh 4d": 58, "O 2p": 39, "Mo 4d": 1, "the rest": 1}, "shares_of_the_lowest_empty_state_percent": {"Rh 4d": 40, "Mo 4d": 28, "O 2p": 19, "the rest": 13}}, "ground_state": {"method": "r²SCAN", "program": "our DFT code", "energy_above_hull_meV_per_atom": 19, "magnetic_order": "none"}, "run_times": {"this_property": ["Our DFT code, r²SCAN single point with density of states (12 atoms, 100 k-points, 968-point k-mesh for the density of states): 17 s on 16 vCPUs (Intel Xeon)."]}}